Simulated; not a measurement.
{"formula": "Sr2RuIrO6", "space_group": "R-3", "property": "magnetocrystalline anisotropy and orbital moments", "method": {"name": "r²SCAN with spin–orbit coupling, by second variation with a local stand-in for r²SCAN's exchange–correlation kernel in the spins' response", "program": "dft", "known_error": "Our tests hardly cover such a crystal, and so don't give its error."}, "notes": ["Orbital moments are means over a site's atoms, within atomic spheres, in second variation, and positive where parallel to the atom's spin.", "The anisotropy field is 2K/M, the magnetic hardness is √(K/μ₀M²), and the bound on the energy product is for a coercivity as large as that field.", "With so heavy an element, second variation can be a third off a self-consistent result.", "With 4d and 5d ions we have set three insulators against measurements, whose sizes are uncertain by a factor of two or three. For SrRu₂O₆ and NaOsO₃ r²SCAN gave the measured easy axis, but a smaller size, by up to about five times, or fifteen with canting left out. For (NH₄)₂ReF₆, with rubidium standing in for its ammonium, it gave about twice the size that a powder's susceptibility suggests, and the other sign.", "The finest k-mesh has 3,375 points, with 77 empty bands and a smearing of 0.05 eV.", "The anisotropy is for 0 K, and includes the dipolar energy. We haven't tested the orbital moments against measurements.", "The remaining notes are on the crystal's structure and ground state.", "The magnetic orders were compared without spin–orbit coupling, which is strong on Ru and Ir, and can change which is lowest.", "r²SCAN can choose the wrong magnetic order, or give one to a crystal that really has none."], "caution": "Some of these results are doubtful; see the notes after them.", "structure": {"cell": {"a": 5.638, "c": 13.304}, "sites": [["Sr", "6c", 0, 0, 0.2506], ["Ru", "3a", 0, 0, 0], ["Ir", "3b", 0, 0, 0.5], ["O", "18f", 0.0054, 0.4385, 0.7496]], "relaxed_in": "r²SCAN", "starting_structure": "a calculated one from the Alexandria database"}, "values": {"anisotropy_constant_MJ_per_m3": 3.31, "anisotropy_energy_meV_per_magnetic_atom": 2.5, "easy_axis": "c", "direction_is_clear_of_the_known_error": null, "anisotropy_field_T": 29, "magnetic_hardness_parameter": 7.12, "bound_on_the_energy_product_kJ_per_m3": 16, "spin_magnetisation_T": 0.29, "orbital_moments_μB": {"spins along c": {"Ru": 0.029, "Ir": 0.044, "O": 0.004}, "spins along a": {"Ru": 0.032, "Ir": 0.062, "O": 0.007}}}, "ground_state": {"method": "r²SCAN", "program": "dft", "energy_above_hull_meV_per_atom": 26, "magnetic_order": "ferromagnetic"}, "notes_on_the_results": {"notes": ["These values may be far off, even in sign, since it is an insulator whose Ir has 3 of one spin's d orbitals, and 3 of the other's, over 80% full.", "Spin–orbit coupling is added to the collinear state by second variation. In r²SCAN the spin moments within atomic spheres are Ru 1.32, Ir 0.33, O 0.13 μB. The magnetic atoms are taken to be those of Ru. Without spin–orbit coupling, and on a rough k-mesh, the gap is about 0.2 eV.", "The easy axis comes out as c. Spins at right angles to it, along a, cost 2.52 meV per magnetic atom more, so K = 3.31 MJ/m³, to within about 0.05 from the k-points and their smearing.", "In meV per magnetic atom, the energy along a less that along c is made of +2.52 from spin–orbit coupling in second variation and +0.00 from the dipolar fields of every atom's moment, an anion's too (without a sample's shape). Half the change in each element's spin–orbit energy is Sr −0.01, Ru +0.30, Ir +2.17, O −0.02. That splits what two elements cause together equally between them, and would add up to the first part if second order were exact.", "The remaining notes are on the crystal's structure and ground state.", "Without a U, the gap in r²SCAN of a compound with moments on an open d shell can be several times too narrow."]}, "run_times": {"this_property": ["r²SCAN single point with force-theorem magnetic anisotropy (10 atoms, 5×5×5 k-mesh, spin-polarised): 23 s on 4 vCPUs (AMD EPYC).", "r²SCAN single point with force-theorem magnetic anisotropy, 2 runs (10 atoms, 5×5×5 k-mesh, spin-polarised): 32 s (10×10×10 k-mesh for the non-self-consistent bands) and 1.7 min (15×15×15 k-mesh for the non-self-consistent bands) on 16 vCPUs (AMD EPYC).", "pymatgen, Ewald sums of magnetic dipoles: 1 s on 4 vCPUs (Intel Xeon).", "Together these used 37 vCPU-minutes."]}}